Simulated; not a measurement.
{"formula": "ZnCN2", "space_group": "R-3m", "property": "elastic stiffness", "method": {"name": "r²SCAN, from the stresses under strains of about 1% with the atoms relaxed, at 0 K", "program": "dft", "known_error": "In our tests of r²SCAN on semiconductors and insulators without moments, the bulk modulus was typically 6% from the measured one (167 crystals), and the shear modulus 4%, mostly too high (57)."}, "notes": ["The constants are the independent ones, in Voigt's notation, with x along a and y in the plane of a and b.", "The first three moduli are a polycrystal's, as Hill's means of Reuss's and Voigt's bounds, and they give the sound speeds and the Debye temperature. The hydrostatic bulk modulus is a single crystal's, in the limit of zero pressure. The minimum conductivity is Cahill's estimate of what vibrations alone would carry in the same solid fully disordered, at high temperature, and isn't the crystal's.", "An elastically stable crystal can still have unstable vibrations.", "The remaining notes are on the crystal's structure and ground state.", "The gap in r²SCAN is typically 20 to 30% too narrow, by our tests."], "caution": "Some of these results are doubtful; see the notes after them.", "values": {"bulk_modulus_GPa": 124, "shear_modulus_GPa": 33.7, "young_modulus_GPa": 92.6, "poisson_ratio": 0.38, "elastically_stable": true, "elastic_constants_GPa": {"C11": 161, "C12": 72.0, "C13": 83.0, "C33": 421, "C44": 10.6, "C14": 0.3}, "density_g_per_cm3": 4.13, "hydrostatic_bulk_modulus_GPa": 113, "bulk_modulus_bounds_GPa": [113, 135], "shear_modulus_bounds_GPa": [20.6, 46.7], "universal_anisotropy_index": 6.5, "bulk_over_shear_modulus": 3.69, "young_moduli_along_x_y_z_GPa": [123, 123, 362], "linear_compressibilities_along_x_y_z_per_TPa": [4.02, 4.02, 0.79], "longitudinal_sound_speed_km_per_s": 6.4, "transverse_sound_speed_km_per_s": 2.85, "mean_sound_speed_km_per_s": 3.22, "debye_temperature_K": 437, "minimum_lattice_thermal_conductivity_W_per_m_K": 1.4}, "structure": {"cell": {"a": 3.238, "c": 14.001}, "sites": [["Zn", "3a", 0, 0, 0], ["C", "3b", 0, 0, 0.5], ["N", "6c", 0, 0, 0.4125]], "relaxed_in": "r²SCAN", "starting_structure": "a calculated one from the Open Quantum Materials Database"}, "ground_state": {"method": "r²SCAN", "program": "dft", "energy_above_hull_meV_per_atom": 52, "magnetic_order": "none"}, "notes_on_the_results": {"notes": ["The crystal is so anisotropic that its polycrystal's shear modulus, and what follows from that, is only a rough guide.", "The remaining notes are on the crystal's structure and ground state.", "The crystal lies 52 meV per atom above another structure of this formula, a measured one (COD 2011885) in space group I-42d."]}, "run_times": {"this_property": ["r²SCAN relaxation in a fixed cell for the elastic constants, 5 runs (4 atoms, 450 k-points): from 7 s (1 step) to 11 s (4 steps) on 4 vCPUs (AMD EPYC), summing to 46 s."]}}